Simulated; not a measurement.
{"formula": "Tl2Cu3RuF12", "space_group": "C2/m", "property": "magnetic ground state among collinear orders", "method": {"name": "r²SCAN", "program": "dft", "known_error": "On insulators without a U in our tests, it told rightly whether a magnet has a net moment or is an antiferromagnet in 124 of 135, missed measured ordered moments by 0.4 μB on average, and gave an order to 9 of 22 that really have none. Its competing phases and elements may have used any of our builds. Put on one zero, their energies agreed within 0.13 meV per atom in nine of ten, but about one magnetic run in fifty ended in another state."}, "notes": ["The moments are spins alone, and a site's is that within a sphere whose radius is about 0.4 of its atom's shortest bond. That holds only a third to three quarters of a 4d or 5d ion's spin.", "A label such as Cu2 counts that element's sites, in the structure's order.", "The values with spin–orbit coupling rest on a further run, with no atom moved and the spins started along c. All the others leave it out.", "The magnetic orders were compared without spin–orbit coupling, which is strong on Ru, and can change which is lowest."], "caution": "Some of these results are doubtful; see the notes after them.", "values": {"magnetic_order": "ferrimagnetic", "kind_of_order_is_decided_in_this_method": true, "net_moment_μB_per_formula_unit": 3.0, "magnetisation_T": 0.12, "site_moments_μB": {"Cu2": 0.77, "Cu1": -0.74, "Ru": 1.18, "F1": 0.04, "F4": 0.06, "F2": 0.1}, "with_spin_orbit": {"sizes_of_spin_moments_μB": {"Cu": 0.76, "Ru": 1.17}, "net_spin_moment_μB_per_formula_unit": 2.99}, "without_it_on_the_same_k_points": {"sizes_of_spin_moments_μB": {"Cu": 0.76, "Ru": 1.18}, "net_spin_moment_μB_per_formula_unit": 3.0}, "list_of_orders": [{"order": "the ground state's order (spins opposed in 2/3 of the Cu–Cu pairs at 3.49 Å, 1/3 of the Cu–Ru pairs at 3.85 Å and 2/3 of the Cu–Cu pairs at 6.05 Å)", "energy_meV_per_magnetic_atom": -15.9}, {"order": "spins opposed in 2/3 of the Cu–Cu pairs at 3.49 Å, 1/3 of the Cu–Ru pairs at 3.85 Å and 1/3 of the Cu–Cu pairs at 6.05 Å", "energy_meV_per_magnetic_atom": -15.2}, {"order": "spins opposed in 2/3 of the Cu–Cu pairs at 3.49 Å, 2/3 of the Cu–Ru pairs at 3.85 Å and 2/3 of the Cu–Cu pairs at 6.05 Å", "energy_meV_per_magnetic_atom": -14.5}, {"order": "parallel spins", "energy_meV_per_magnetic_atom": 0}, {"order": "Cu opposed to Ru (spins opposed in none of the Cu–Cu pairs at 3.49 Å, all of the Cu–Ru pairs at 3.85 Å and none of the Cu–Cu pairs at 6.05 Å)", "energy_meV_per_magnetic_atom": 4.3}]}, "structure": {"cell": {"a": 12.132, "b": 7.094, "c": 7.777, "beta": 122.11}, "sites": [["Tl", "4i", 0.3631, 0, 0.6961], ["Cu", "2a", 0, 0, 0], ["Cu", "4e", 0.25, 0.25, 0], ["Ru", "2c", 0, 0, 0.5], ["F", "4i", 0.0809, 0, 0.3411], ["F", "4i", 0.3173, 0, 0.0426], ["F", "8j", 0.1233, 0.1939, 0.0638], ["F", "8j", 0.1225, 0.1945, 0.6591]], "relaxed_in": "r²SCAN", "starting_structure": "a calculated one from the Alexandria database"}, "ground_state": {"method": "r²SCAN", "program": "dft", "energy_above_hull_meV_per_atom": 19}, "notes_on_the_results": {"notes": ["By their coarse meshes of k-points, the list's energies can be several meV off.", "The crystal's relaxation began in space group R-3m with 18 atoms in the primitive cell, and didn't keep that symmetry.", "Spins are opposed in all of the Cu1–Cu2 pairs at 3.51 Å and in none of the Cu2–Cu2 pairs at 3.55 Å.", "This is the lowest state found from ten collinear starts. The list's distances and energies, per Cu or Ru atom, are from rougher runs with fewer k-points, on the structure relaxed from parallel spins. With the two compared states relaxed and with the full k-points, this state lies 19.8 meV per Cu or Ru atom below parallel spins. The list leaves out further states, from −13.9 up.", "Without a U, the gap in r²SCAN of a compound with moments on an open d shell can be several times too narrow."]}}